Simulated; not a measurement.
{"material": "amorphous Si₉₄Y₆ oxynitride with 35% N", "nominal_atomic_percent": {"N": 21.92, "O": 40.72, "Si": 35.12, "Y": 2.24}, "how_its_cells_were_made": "The learned potential PET-MAD-S 1.6 cooled 6 melts of about 101 atoms (starting temperature 4000 to 4500 K) at 87 to 99 K/ps, with its pressure corrected to DFT's, to 45% of their starting temperature, and then to 300 K in a few ps. VASP, in r²SCAN+rVV10 without spin, then relaxed each glass's atoms and volume at 0 K. Springs kept the hot anions from pairing. So fast a quench leaves more disorder than a real glass has, and the composition may really crystallise or unmix.", "cell": "Number 3 of 6. One cell's values scatter about the glass's.", "atoms_in_the_cell": {"N": 23, "O": 42, "Si": 36, "Y": 3}, "structure": {"method": "A learned potential's quench, last relaxed in r²SCAN+rVV10 by our DFT code.", "cubic_cell_side_angstrom": 11.025, "positions_angstrom": {"N": [[10.08, 7.95, 10.83], [4.78, 1.23, 9.87], [5.52, 5.28, 5.21], [2.9, 10.68, 5.53], [4.47, 5.95, 8.09], [8.12, 1.98, 2.63], [8.51, 10.96, 6.25], [1.66, 5.79, 9.01], [4.68, 10.06, 7.75], [5.82, 10.37, 10.97], [9.18, 10.88, 1.05], [1.66, 0.96, 3.15], [7.68, 1.7, 10.85], [9.65, 10.83, 3.49], [0.16, 10.73, 5.83], [5.16, 8.05, 9.75], [2.75, 5.9, 6.24], [2.28, 2.47, 5.44], [0.71, 9.8, 1.39], [9.66, 2.15, 5.15], [0.67, 3.72, 2.91], [3.35, 0.23, 1.25], [3.31, 3.03, 2.16]], "O": [[4.31, 3.63, 6.83], [4.94, 8.83, 2.62], [2.03, 3.25, 8.09], [5.58, 1.64, 1.39], [10.74, 4.06, 7.42], [4.23, 1.13, 3.75], [9.46, 8.43, 2.29], [1.79, 5.52, 1.15], [4.33, 8.59, 5.23], [7.11, 7.94, 3.72], [6.86, 8.29, 1.07], [10.51, 6.17, 1.96], [0.98, 2.12, 0.79], [8.76, 10.64, 9.36], [9.58, 3.35, 0.81], [1.51, 8.22, 5.45], [7.79, 4.11, 4.15], [7.26, 8.54, 6.42], [1.8, 7.8, 10.88], [0.28, 3.94, 10.02], [7.01, 3.97, 1.14], [5.65, 5.95, 1.89], [3.26, 6.94, 3.72], [8.11, 6.21, 5.45], [0.06, 9.74, 9.67], [3.19, 9.91, 9.93], [5.72, 10.73, 5.44], [2.87, 8.08, 8.1], [9.55, 8.69, 7.9], [1.02, 5.91, 4.05], [3.68, 1.32, 7.46], [7.8, 8.52, 9.75], [10.16, 1.64, 9.96], [8.24, 6.22, 1.02], [7.04, 1.83, 5.11], [7.63, 4.03, 6.78], [2.55, 9.41, 3.2], [9.34, 8.51, 5.27], [6.32, 5.67, 10.31], [3.74, 5.98, 10.64], [7.02, 10.43, 2.73], [6.42, 1.11, 7.57]], "Si": [[5.01, 6.35, 9.66], [1.66, 2.53, 2.24], [6.91, 0.56, 6.08], [4.94, 0.72, 8.24], [7.17, 4.9, 5.47], [9.41, 9.05, 9.51], [4.14, 1.55, 2.15], [3.82, 8.52, 3.68], [2.14, 6.22, 10.71], [4.12, 10.87, 10.82], [0.54, 8.84, 10.91], [4.47, 5.2, 6.53], [2.03, 10.6, 2.15], [9.01, 0.61, 10.56], [2.1, 6.78, 4.93], [6.8, 5.55, 0.85], [6.56, 8.88, 2.53], [8.22, 2.56, 4.23], [9.5, 7.19, 1.2], [6.13, 1.05, 10.97], [8.08, 2.81, 1.13], [0.73, 5.32, 2.42], [8.76, 9.26, 6.64], [7.89, 7.75, 5.11], [4.01, 8.97, 8.86], [2.76, 1.11, 4.52], [1.45, 9.84, 5.6], [9.86, 0.36, 5.11], [4.42, 10.0, 6.05], [2.81, 6.47, 7.9], [8.34, 0.31, 2.49], [10.18, 9.9, 2.1], [10.81, 2.76, 10.96], [3.03, 2.68, 6.95], [0.89, 4.3, 8.57], [6.47, 8.83, 10.59]], "Y": [[4.42, 4.89, 3.1], [8.96, 2.63, 7.44], [0.44, 3.65, 5.13]]}}, "density": {"method": "The volume that VASP's r²SCAN+rVV10 gave after the learned potential's quench.", "known_error": "It was 4% from the measured density (root mean square) in 45 oxide glasses and dense films.", "g_per_cm3": 2.81}, "thermal_conductivity": {"method": "Calculated by the harmonic theory of Allen and Feldman, in r²SCAN+rVV10 without spin, by our plane-wave PAW DFT code. That relaxed the cell's atoms again at its volume, to 0.003 eV/Å, and found its force constants by perturbation theory, at 500 eV and Γ. They were interpolated to 4×4×4 wavevectors, with the long-ranged forces of the Born charges. A mode's diffusivity sums its couplings to the others by the heat flux, and we gave that sum's delta function a Gaussian's standard deviation of 1.5 meV, which is four spacings of the lower half of the modes. The modes have Bose–Einstein statistics, and the structure is frozen at every temperature. Anharmonicity, the long free paths of sound waves, any electrons' heat and a film's interfaces are left out.", "known_error": "It usually reads low, and it failed its check on films. For about 55 bulk oxide glasses at room temperature, it gave a median 0.8 of the measured value, and 0.65 to 1.1 for eight in ten. About a quarter of those were measured as diffusivities, which we multiplied by our own heat capacities. For 19 oxide and nitride films the median was 0.8 too, but that range was 0.5 to 1.6, and it predicted the changes between one laboratory's films no better than assuming none. In–Zn and In–Ga–Zn oxides read 0.45 to 0.75, and no oxide of Hf or Zr could be checked. Other temperatures are nearly unchecked, and the cold values can be much lower still, as Si₃N₄'s was at 100 K.", "at_300_k_w_per_m_k": 0.99, "along_x_y_and_z_at_300_k_w_per_m_k": [0.976, 1.02, 0.977], "by_temperature_w_per_m_k": {"100 K": 0.432, "150 K": 0.64, "200 K": 0.791, "250 K": 0.904, "300 K": 0.99, "400 K": 1.11, "500 K": 1.18, "600 K": 1.23}}, "dielectric_response": {"method": "Perturbation theory in r²SCAN+rVV10 by our DFT code, on a shifted 2×2×2 mesh, with the ions' part from the harmonic modes at Γ. One soft mode can dominate that part in a cell.", "known_error": "These weren't themselves checked against measurements. In 356 oxide cells both constants were a median 2% above those of a method in VASP, whose static constant erred by about 25% against measured oxides. That one was 1.6 to 1.8 times too high for five of nine films with much La or Zr, and only 0.4 to 0.6 of the four highest measured constants, those of Nb₂O₅, SrTa₂O₆, LaLuO₃ and a bismuth borate.", "electronic_dielectric_constant": 2.93, "static_dielectric_constant": 6.5, "mean_born_charges_e": {"N": -2.16, "O": -1.82, "Si": 3.21, "Y": 3.46}}, "run_times": ["r²SCAN+rVV10 relaxation, perturbation theory with a field and Allen–Feldman sums in our DFT code (104 atoms): 367 s on 16 vCPUs (AMD EPYC)."]}